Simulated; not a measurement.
{"formula": "AgIrO4", "space_group": "P-1", "property": "relaxed structure and formation energy", "method": {"name": "r²SCAN", "program": "Our DFT code, and our DFT code for spin–orbit coupling, in r²SCAN's locally collinear form", "known_error": "On oxides and halides in our tests, it missed measured formation enthalpies by 0.07 eV per atom and volumes by 1% on average. Its competing phases and elements may have used any of our builds. Put on one zero, their energies agreed within 0.13 meV per atom in nine of ten, but about one magnetic run in fifty ended in another state."}, "notes": ["The hull is built from a list of measured and predicted phases of these elements, in the same method. Most of those were relaxed by a learned potential and then loosely by DFT, which in a few left the potential's cell as it was.", "In our tests the cohesive energies of 22 transition metals missed by 0.4 eV per atom on average, and a compound carries its elements' errors in proportion.", "A label such as O1 counts that element's sites, in the structure's order.", "The formation energy is relative to fcc Ag, fcc Ir and O₂ molecules.", "Our list of phases has no other structure of this formula, so none was compared.", "Without a U, r²SCAN can turn an insulating oxide or halide with moments into a metal.", "r²SCAN can give a metal moments that are too large, or that the real one lacks, and can choose the wrong order."], "caution": "Some of these results are doubtful; see the notes after them.", "structure": {"cell": {"a": 5.126, "b": 5.299, "c": 6.245, "alpha": 67.43, "beta": 74.26, "gamma": 86.25}, "sites": [["Ag", "2i", 0.1548, 0.3569, 0.3083], ["Ir", "2i", 0.2901, 0.0808, 0.8493], ["O", "2i", 0.0153, 0.1464, 0.1131], ["O", "2i", 0.2173, 0.4013, 0.6301], ["O", "2i", 0.4151, 0.7649, 0.0827], ["O", "2i", 0.439, 0.9895, 0.4154]], "relaxed_in": "r²SCAN", "before_relaxation": {"source": "a calculated one from the Alexandria database", "space_group": "P-1", "cell": {"a": 5.206, "b": 5.367, "c": 6.343, "alpha": 68.04, "beta": 74.54, "gamma": 86.04}, "sites": [["Ag", "2i", 0.1571, 0.3641, 0.3056], ["Ir", "2i", 0.2881, 0.0778, 0.8511], ["O", "2i", 0.0179, 0.1446, 0.1131], ["O", "2i", 0.2145, 0.3986, 0.6327], ["O", "2i", 0.423, 0.7671, 0.0761], ["O", "2i", 0.4422, 0.9948, 0.4116]]}}, "values": {"formation_energy_eV_per_atom": -0.46, "energy_above_hull_meV_per_atom": 93, "cohesive_energy_eV_per_atom": 4.02, "band_gap_eV": 0.0, "states_at_fermi_level_per_eV_per_atom": 0.28, "unenhanced_sommerfeld_coefficient_mJ_per_K2_per_mol_of_atoms": 0.65, "density_g_per_cm3": 8.03, "volume_Å3_per_atom": 12.55, "magnetic_order": "antiferromagnetic", "kind_of_order_is_decided_in_this_method": false, "net_moment_μB_per_formula_unit": 0.0, "formation_energy_with_spin_orbit_eV_per_atom": -0.478, "band_gap_with_spin_orbit_eV": 0.0, "states_at_fermi_level_with_spin_orbit_per_eV_per_atom": 0.31, "dimensions_of_bonding": 3, "is_polar": false, "nearest_neighbours_Å": {"O–O": 1.41, "Ir–O": 1.82, "Ag–O": 2.21}, "neighbours": {"Ag": "5 O at 2.21 to 2.35 Å [distorted AgO₅ square pyramid]", "Ir": "6 O at 1.82 to 1.99 Å [IrO₆ octahedron, angles 76 to 100°]", "O1": "2 Ir at 1.95 and 1.98 Å (101° apart) and 1 Ag at 2.21 Å", "O2": "1 Ir at 1.82 Å and 2 Ag at 2.22 and 2.26 Å", "O3": "2 Ir at 1.96 and 1.98 Å (104° apart) and 1 Ag at 2.34 Å", "O4": "1 O at 1.41 Å, 1 Ir at 1.99 Å (O–O–Ir 112°) and 1 Ag at 2.35 Å"}, "shortest_distances_of_other_pairs_Å": {"Ir–Ir": 3.03, "Ag–Ag": 3.31, "Ag–Ir": 3.37}, "lowest_mixture_of_other_formulas": [{"formula": "Ag2Ir2O7", "space_group": "Fd-3m", "share_of_atoms": 0.917, "formation_energy_eV_per_atom": -0.6, "structure_is_from": "Alexandria"}, {"formula": "O2", "space_group": "C2/m", "share_of_atoms": 0.083, "formation_energy_eV_per_atom": -0.028, "structure_is_from": "the Materials Project"}], "energy_above_that_mixture_meV_per_atom": 93}, "notes_on_the_results": {"notes": ["DFT reaches this structure both by itself and after a learned potential has taken the relaxation's first steps. No distortion of lower symmetry was looked for, except any that an order of spins or orbitals brings, so the crystal may be unstable against one.", "The values with spin–orbit coupling rest on a further run, with no atom moved and the spins started along c. All the others leave it out. In our tests on six compounds, our DFT code and VASP differed by 0.01 eV per atom on average in the coupling's effect on the formation energy. The states vary steeply with energy near the Fermi level, so their average can be far from the density at that level itself.", "The states at the Fermi level are averaged over about 0.1 eV. Its bands overlap so little that this average may be what gives it most of them, so they and the Sommerfeld coefficient are only rough.", "Through its 5 O, Ag shares an edge with 1 Ag, and corners with 7 Ir. Through its 6 O, Ir shares edges with 2 Ir, and corners with 7 Ag.", "The magnetic order is undecided, since the lowest states are too close to rank with confidence.", "It has no gap, as the valence and conduction bands overlap, by at least 0.07 eV.", "With spin–orbit coupling any gap is at most 0.01 eV.", "The run with the coupling was started afresh, and also from larger moments. The starts ended within 0.1 meV per atom of each other, and the first is given. The spins' common axis was held where it started, and another may be lower in energy.", "With spin–orbit coupling, Ir's spin density can point many ways within each atom, and r²SCAN has no unique form for that. The run with it takes the locally collinear form, which follows the spin's direction at each point. The gap and Ir's spin can depend strongly on that choice, and on the code. The projected form, which is our DFT code's default and takes only the spin along one axis, tends to give narrower gaps, and the multicollinear form wider ones. None is known to be the most accurate. We haven't tested this form's energies or densities of states against another code."]}, "run_times": {"relaxation_and_ground_state": ["The learned potential PET-MAD, first guess at the structure, which DFT may not use (12 atoms): 21 s on 4 vCPUs (AMD EPYC).", "Our DFT code, r²SCAN single point, 2 runs (12 atoms, 75 k-points, spin-polarised): 19 to 23 s each on 4 vCPUs (AMD EPYC).", "Our DFT code, r²SCAN single point, 19 runs: from 6 s (12 atoms, 200 k-points, light settings) to 57 s (12 atoms, 672 k-points, spin-polarised) on 16 vCPUs (AMD EPYC), summing to 7.6 min.", "Our DFT code, r²SCAN relaxation, 5 runs: from 24 s (12 atoms, 270 k-points, 11 steps) to 80 s (12 atoms, 270 k-points, spin-polarised, 9 steps) on 16 vCPUs (AMD EPYC), summing to 3.9 min.", "Our DFT code, r²SCAN single point with band energies, 3 runs (24 atoms, 336 k-points, spin-polarised): from 56 s (bands at 30 k-points) to 87 s (bands at 424 k-points) on 16 vCPUs (AMD EPYC), summing to 3.6 min.", "Our DFT code, r²SCAN single point with band energies (24 atoms, 80 k-points, bands at 14 k-points, with the density of states on a finer mesh, spin-polarised): 2.0 min on 16 vCPUs (Intel Xeon).", "Our DFT code, r²SCAN+SOC single point with band energies, 2 runs (24 atoms, 80 k-points, bands at 14 k-points, with a search for the band edges over many further k-points, with the density of states on a finer mesh): 19 to 40 min each on 16 vCPUs (Intel Xeon).", "Together these used 20 vCPU-hours."]}}